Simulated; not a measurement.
{"formula": "ZrCuSiP", "space_group": "P4/nmm", "property": "dilute substitutional solute", "of": {"solute": "Ca"}, "method": {"name": "r²SCAN supercell, relaxed in a fixed cell and corrected for its strain", "program": "our DFT code", "known_error": "In pure non-magnetic metals, plain r²SCAN missed 22 measured heats of solution by 0.13 eV on average and up to 0.5, 32 changes of volume by 0.6 Å³ and up to 3.8, with transition metals' the worst, and 18 bindings with a vacancy by 0.07 eV and up to 0.2, and all three heats at saturation were 0.3 to 0.7 eV too high; no compound was checked."}, "notes": ["One atom of Ca took the place of one of Zr or Cu or Si or P in a supercell of 64 atoms that repeats every 10.1 Å, and the atoms were relaxed in the fixed cell. Each of four unlike sites was calculated."], "values": {"replaces": "Zr", "heat_of_solution_from_its_element_eV": -1.06, "chemical_potential_of_the_replaced_atom_for_that_heat_from_its_element_eV": -2.56, "heat_of_solution_at_saturation_eV": 1.35, "change_of_volume_Å3_per_solute_atom": 7.0}, "structure": {"origin_choice": 2, "cell": {"a": 3.578, "c": 9.511}, "sites": [["Zr", "2c", 0.25, 0.25, 0.2713], ["Cu", "2a", 0.75, 0.25, 0], ["Si", "2b", 0.75, 0.25, 0.5], ["P", "2c", 0.25, 0.25, 0.831]], "relaxed_in": "r²SCAN", "starting_structure": "a calculated one from the Materials Project"}, "ground_state": {"method": "r²SCAN", "program": "our DFT code", "energy_above_hull_meV_per_atom": 18, "magnetic_order": "none"}, "repeats": [{"of": "a solute", "report": ["Ca as a solute, by VASP in r²SCAN, with the atoms where our DFT code left them, and our DFT code's values in brackets: its heat of solution is −1.08 eV (−1.06), its heat at saturation is 1.33 eV (1.35) and it changes the volume by 6.6 Å³ (7.0).", "Only the sites that gave those values were repeated. The repeat keeps the first calculation's atoms and supercell, so it doesn't show whether a lower form was missed, or test the supercell's size. It takes the first calculation's corrections for finer k-points and for the cell's swelling, its bulk modulus, and its chemical potentials as counted from the elements."], "run_times": {"this_calculation": ["Our DFT code, r²SCAN single point (8 atoms, 128 k-points): 4 s on 4 vCPUs (AMD EPYC)."]}}], "notes_on_the_results": {"notes": ["Its heat of solution on Zr is −1.06 eV, counted from fcc Ca (space group Fm-3m), so dissolving it gives off heat. That is for the growth of the host that favours the solute most, with a chemical potential, counted from the element at 0 K, of −2.56 eV for Zr, in equilibrium with elemental Si, solid Cu₄Si from our own calculations, solid ZrP from the Materials Project and solid ZrCu₂P₂ from the Materials Project. The heat would be 1.83 eV on Cu, 3.48 eV on Si and 4.13 eV on P, in the growth that favours each. So those differences needn't be site preferences. The Ca prefers the site of Zr to that of Cu by 2.88 eV where the host is grown poorest in Zr or Cu or Si, and the site of Zr to that of Cu by 2.64 eV where it is poorest in P. At saturation the heat on Zr is 1.35 eV, with chemical potentials, counted from the elements at 0 K, of −2.41 eV for Ca and −2.56 eV for Zr, in equilibrium with elemental Si, solid Cu₄Si from our own calculations, solid ZrP from the Materials Project, solid CaCu₉Si₄ (structure by analogy) and solid ZrCu₂P₂ from the Materials Project. That heat depends on how stable solid Cu₄Si and solid CaCu₉Si₄ really are, for which only a predicted structure was used. The higher the heat at saturation, the less dissolves.", "With the Ca on Zr, relaxing moves the nearest atoms: 4 P by 0.08 Å outwards; 4 Si by 0.03 Å outwards; 4 Cu by 0.01 Å outwards. The Ca ends 0.10 Å off the site, and as nearest neighbours has 4 P at 2.75 Å, 4 Si at 2.92 Å and 4 Cu at 3.07 Å. By the cell's stress and the host's bulk modulus, each atom of Ca would swell the crystal by 7.0 Å³, or 46% of a mean atom's volume. For the fixed cell's strain, 0.02 eV has been taken off its energy there. This state has no moments, and no run started with one on the solute.", "On Cu the Ca would change the volume by +17.1 Å³, and has 4 P at 2.57 Å and 4 Cu at 2.66 Å. On Si it would change the volume by +14.1 Å³, and has 4 Si at 2.69 Å and 4 Zr at 2.98 Å. On P it would change the volume by +10.3 Å³, ends 0.75 Å off the site, and has 4 Zr at 2.77 Å, 4 Cu at 2.93 Å and 4 Si at 2.99 Å.", "No site between the atoms was calculated. Each cell was relaxed again after the Ca had been pushed 0.3 Å off its place, so that no symmetry could hold it. That gained no more than 0.02 eV. A lower form may still have been missed. Zero-point motion and the entropy of vibrations are left out."]}, "run_times": {"this_property": ["Our DFT code, r²SCAN single point, 3 runs (8 atoms, 1,176 k-points): 15 to 17 s each on 4 vCPUs (AMD EPYC), summing to 47 s.", "Our DFT code, r²SCAN single point, 8 runs (64 atoms): from 30 s (16 k-points, spin-polarised) to 89 s (147 k-points) on 16 vCPUs (AMD EPYC), summing to 7.6 min.", "Our DFT code, r²SCAN relaxation in a fixed cell, 12 runs (64 atoms, 16 k-points): from 21 s (4 steps) to 59 s (6 steps) on 16 vCPUs (AMD EPYC), summing to 7.5 min.", "Its runs, timed or not, include those on the perfect crystal, but not any shared ones behind its elements' energies and its competing phases."]}}